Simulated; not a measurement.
{"formula": "Li4TaNb3O12", "space_group": "R3", "property": "point defect", "of": {"defect": "Ti on Ta's site"}, "method": {"name": "HSE06 supercell at one k-point, with the atoms relaxed from where r²SCAN left them after a search in PBEsol, and corrected for its size, with r²SCAN's changes of energy in a larger supercell of 220 atoms", "program": "VASP 6.6.1, with our DFT code for the band gap and the permittivities, and pydefect 0.10.1 for the correction", "known_error": "Only two deep acceptors' levels were checked, which were 0.06 and 0.13 eV deeper than measured; those tests had no larger supercell and no relaxation in the hybrid."}, "notes": ["Charges from +3 to −1 were calculated, in a supercell of 80 atoms whose images lie 10.3 Å apart. There, at one mean-value k-point, away from Γ, VASP relaxed 30 defect structures with PBEsol, and then, with r²SCAN, the best at each charge that the defect held. A relaxation stops, often at its first step in the second functional, once it is predicted to gain under 4 meV more in the first or 8 meV in the second, and that gain is counted. One that runs out of steps may have up to 50 meV left. The size correction (after Kumagai and Oba) uses a static permittivity of 26 to 41 by axis.", "Where Ti has a partly filled d or f shell, its levels are less sure, since its starting structures and spins are r²SCAN's, and a hybrid too can misplace such a shell.", "This Ti has no valence electron left to give once the defect's charge is −1, so at +3 the further holes are on the host's atoms, some of which may have formed a new bond. Only the nearest neighbours are listed, so longer bonds may be left out.", "In such a compound of Nb and Ta, HSE06's gap may be too wide as well as too narrow, and the levels' depths err with it.", "The remaining notes are on the crystal's structure and ground state.", "In a wide-gap oxide of Ti, V, Nb, Ta, Mo or W, the gap in r²SCAN is typically 0 to 15% below the measured edge of absorption, by our tests."], "caution": "Some of these results are doubtful; see the notes after them.", "structure": {"cell": {"a": 5.137, "c": 27.725}, "sites": [["Li", "3a", 0, 0, 0], ["Li", "3a", 0, 0, 0.248], ["Li", "3a", 0, 0, 0.4984], ["Li", "3a", 0, 0, 0.7486], ["Ta", "3a", 0, 0, 0.3573], ["Nb", "3a", 0, 0, 0.1076], ["Nb", "3a", 0, 0, 0.6077], ["Nb", "3a", 0, 0, 0.8577], ["O", "9b", 0.0099, 0.3783, 0.4732], ["O", "9b", 0.0105, 0.6318, 0.723], ["O", "9b", 0.0101, 0.6316, 0.2232], ["O", "9b", 0.0108, 0.3799, 0.9732]], "relaxed_in": "r²SCAN", "starting_structure": "an ordered model of a disordered alloy, made by putting other elements into a structure from the Materials Project or the Crystallography Open Database and relaxing it with the learned potential PET-OMat"}, "values": {"host_band_gap_eV": 5.11, "stable_charges": [3, 2, -1], "further_charges_may_be_stable": true, "transition_levels": [{"charges": "+3/+2", "above_valence_band_eV": 1.26, "below_conduction_band_eV": 3.85}, {"charges": "+2/-1", "above_valence_band_eV": 1.35, "below_conduction_band_eV": 3.77}]}, "ground_state": {"method": "r²SCAN", "program": "our DFT code", "energy_above_hull_meV_per_atom": 1, "magnetic_order": "none"}, "notes_on_the_results": {"notes": ["VASP then relaxed the perfect cell and five of the defect's structures in HSE06, on the same lattice. The perfect cell's atoms moved by up to 0.02 Å, which gained 0.14 eV, and the defect's structures were given the same moves beforehand. The valence-band top is the perfect cell's highest level, moved by r²SCAN's step from its k-point to the true top. The gap of 5.11 eV is HSE06's by our DFT code on r²SCAN's structure, plus the 0.08 eV by which relaxing widened it at the cell's k-point. These values leave out spin–orbit coupling, which narrows the ground state's gap by 0.05 eV.", "With r²SCAN, VASP also relaxed the states that are stable or nearly so in a larger supercell, of 220 atoms whose images lie 13.6 Å apart, and corrected them likewise. That changed their energies by +0.12 eV at +3, +0.06 eV at +2, +0.05 eV at +1, −0.11 eV at 0 and +0.02 eV at −1. HSE06 wasn't run in that cell, and its energies at those charges are given the same changes.", "As the Fermi level rises through the gap, the defect's charge goes from +3 to +2, then −1. (+3/+2) lies 1.26 eV above the valence-band top and 3.85 eV below the conduction-band bottom. (+2/−1) lies 1.35 eV above the valence-band top and 3.77 eV below the conduction-band bottom. It takes more than one electron at once (negative U), and there the charge +1 lies 0.04 eV higher and 0 lies 0.19 eV higher.", "Counting from the valence-band top, the study from r²SCAN's energies, in HSE06's gap of 5.03 eV on r²SCAN's structure, has (+3/+2) at 1.02 eV; (+2/−1) at 1.24 eV.", "At a charge of −1, it has 6 O at 1.83 to 2.14 Å, where Ta had 6 O at 1.88 to 2.11 Å. At a charge of +2, with one unpaired electron and 91% of the atoms' spin on two O, it has 6 O at 1.78 to 2.18 Å, where Ta had 6 O at 1.88 to 2.11 Å, and lies 0.4 Å off the site, and one O atom has moved 1.1 Å off its site. At a charge of +3, it has 5 O at 1.76 to 2.03 Å, where Ta had 6 O at 1.88 to 2.11 Å (of which 1 O is now 2.38 Å away), and lies 0.6 Å off the site, and one O atom has moved 1.5 Å off its site.", "The defect's own relaxation in HSE06 gained 0.05 eV at +3, 0.05 eV at +2, 0.03 eV at +1, 0.27 eV at 0 and 0.01 eV at −1.", "The following capture's numbers are only for information, and aren't settled, since one of its two states isn't counted as stable. At a charge of 0 the defect can capture an electron from the conduction-band bottom, which frees 3.96 eV. The atoms then move, by 2.6 amu^½ Å in mass-weighted distance, and give 1.63 eV to phonons, so the emission peaks at 2.33 eV. Of that relaxation, 0.40 eV is the correction for the cell's size, mostly for the ions' polarisation beyond it. The motion and its forces are only those within the cell. By the forces that set off that motion, the phonons' mean energy is 57 meV, and so the Huang–Rhys factor is 28. That makes the band 0.72 eV wide at half its height in the cold, and 0.80 eV at 300 K. The two states' parabolas cross 0.83 eV up, which is the classical barrier to capture without light. Any error in HSE06's gap passes into these energies. This capture is at the level (0/−1), 1.16 eV above the valence-band top and 3.96 eV below the conduction-band bottom. That isn't among the levels above, since the state at a charge of 0 misses being stable by 0.19 eV where it comes nearest. In that state, with one unpaired electron and 77% of the atoms' spin on one O, it has 6 O at 1.80 to 2.13 Å, where Ta had 6 O at 1.88 to 2.11 Å."]}, "run_times": {"this_property": ["Our DFT code, r²SCAN single point (20 atoms, 49 k-points): 5 s on 4 vCPUs (AMD EPYC 9R45).", "Our DFT code, HSE06 single point with band energies (20 atoms, 32 k-points, bands at 6 k-points): 65 s on 16 vCPUs (AMD EPYC).", "Our DFT code, r²SCAN single point with band energies (20 atoms, 108 k-points, bands at 4 k-points): 17 s on 4 vCPUs (AMD EPYC).", "Our DFT code, r²SCAN DFPT Γ-point phonons, permittivity and Born charges with their ground state (20 atoms, 49 k-points, further k-points of its own for the field's response): 37 s on 16 vCPUs (AMD EPYC).", "pydefect, finite-size charge corrections, 40 runs: 2 to 3 s each on 4 vCPUs, summing to 88 s.", "Its runs, timed or not, include those on the perfect crystal, and the semilocal search for the defect's structures."]}}